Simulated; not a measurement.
{"reaction": "SbMe2(NiPr2) → SbMe2 + NiPr2", "what": "Loss of NiPr2 from (diisopropylamido)dimethylantimony as a radical, in the gas", "ligands": {"Me": "methyl", "NiPr2": "diisopropylamido"}, "about": "Each species is calculated as one uncharged molecule in vacuum, in its lowest form found, whatever its form in a real solid, liquid or vapour. Molecules are chosen to fill series, and some have never been made.", "series": ["Loss of NiPr2 from MMe2(NiPr2) as a radical, in the gas", "Loss of X from SbMe2X as a radical, in the gas", "Loss of NiPr2 from Sb(NiPr2)Z2 as a radical, in the gas"], "method": {"program": "The DFT code, in Gaussian basis sets, with all electrons and scalar relativity (X2C).", "structures": "Shapes, conformers and spins were searched with the learned potential OrbMol-v2. The lowest few of each spin were then relaxed in PBE0-D3(BJ), which also gave the harmonic vibrations. That used x2c-TZVPPall on C and H, and the energies' basis on other atoms.", "energies": "Single points on those structures, each with a search for lower electronic states, in x2c-TZVPPall (quadruple zeta from K on) with added diffuse functions, and with no counterpoise correction. Open shells are unrestricted, and so is a singlet where that lowers it. Each species has the spin that is lowest in ωB97M-V, which is the main method. ωB97M(2) is a double hybrid.", "CCSD(T)": "On restricted Hartree–Fock orbitals, in x2c-TZVPPall, plus MP2's change on going to x2c-QZVPPall with added diffuse functions. Hf to Hg instead have cc-pwCVTZ-PP and cc-pwCVQZ-PP, with core potentials. The valence is correlated, with any shells just under it, and the rest is frozen. It isn't extrapolated to a complete basis.", "thermal_terms": "An ideal gas at 1 bar, of rigid rotors with PBE0-D3(BJ)'s unscaled harmonic vibrations. The entropy of modes under about 100 cm⁻¹ is damped by Grimme's formula. Only one conformer counts, so entropies and free energies of floppy molecules are rough. All the methods share these terms, and the spin–orbit shift.", "charges_and_bond_orders": "Intrinsic charges and spin populations come from the DFT code's own form of intrinsic atomic orbitals, and bond orders are Wiberg–Mayer indices in similar orbitals.", "spin_orbit_coupling": "Its shift is that of self-consistent two-component PBE0, in a triple-zeta basis with spin–orbit core potentials on heavy atoms. A light degenerate radical has its first-order lowering instead, and a free F, Cl or Br atom has its hydride's shift plus that lowering (an atom's from the DFT code's built-in PBE atom)."}, "check_against_measurements": "This reaction counts as unchecked, as the check had too few cases like it. On 36 measured main-group bond enthalpies (nearly all to H, halogens or alkyls, and none of them to Ga or In), ωB97M-V is off by a mean of 10 kJ/mol (3.1%), and passes the marks that were set beforehand.", "check_of_the_search": "Of 139 random reactions that were searched again, with 2.5 times the effort and other random starts, 0 of 263 species and 2 of 32 saddles came out over 4 kJ/mol lower. The largest fall in a barrier was 41 kJ/mol (13%). The reaction enthalpies moved by a mean of 0.1 kJ/mol (0.04%). That leaves out 1 whose repeat hadn't ended.", "products_less_reactants": {"enthalpy_at_298_K_kJ_per_mol": {"ωB97M-V": 215.1, "PBE0-D3(BJ)": 204.8, "r²SCAN-D4": 188.2, "ωB97M(2)": 224.1, "CCSD(T)": 219.3}, "agreement": "The 5 values agree on its sign. They span 36 kJ/mol, or 17% of ωB97M-V's.", "its_parts_kJ_per_mol": {"ωB97M-V electronic energy": 225.3, "spin–orbit shift": -1.0, "PBE0-D3(BJ) zero-point energy": -10.2, "heating to 298 K": 1.0}, "PBE0-D3(BJ)_entropy_at_298_K_J_per_mol_K": 194, "ωB97M-V_Gibbs_energy_at_1_bar_kJ_per_mol": {"298 K": 157, "500 K": 117, "700 K": 78}, "D3(BJ)_dispersion's_part_of_PBE0's_value_kJ_per_mol": 27.8}, "the_broken_bond_in_PBE0-D3(BJ)": {"ligand": "NiPr2", "distances_Å": {"Sb–N": 2.028}, "bond_order": 0.86, "relaxed_force_constant_N_per_m": 261, "ligand's_intrinsic_charge_e": -0.34, "ligand's_Bader_charge_e": -0.54, "electronic_energy_to_part_the_unrelaxed_fragments_kJ_per_mol": 234, "their_relaxation_afterwards_kJ_per_mol": {"the rest": -1, "the ligand": -20}}, "ceilings_on_the_rate": {"method": "A rough ceiling, as no path was searched: the equilibrium constant, times the rate at which the two products would rejoin if every collision of hard spheres 5 Å across did so, and at most kT/h. A barrier to rejoining, a change of spin or the need to line up makes the real rate lower, perhaps by powers of ten. It's the forward rate alone, in the high-pressure limit, so a small molecule at a reactor's pressure can be far slower, and a surface far faster. The rates aren't checked against measurements, and an error of 10 kJ/mol changes one 8-fold at 300 °C. The methods share their entropies, whose error can be tenfold too, and isn't in the spread.", "200 °C": {"log10_of_the_rate_per_s": {"ωB97M-V": -3.8, "PBE0-D3(BJ)": -2.7, "r²SCAN-D4": -0.9, "ωB97M(2)": -4.8, "CCSD(T)": -4.3}, "spread_across_methods_in_powers_of_ten": 4.0, "in_ωB97M-V": {"set_by": "the products' parting", "ΔH_kJ_per_mol": 213, "log10_of_the_prefactor_of_exp(−ΔH/RT)_per_s": 19.7}}, "300 °C": {"log10_of_the_rate_per_s": {"ωB97M-V": 0.3, "PBE0-D3(BJ)": 1.2, "r²SCAN-D4": 2.7, "ωB97M(2)": -0.5, "CCSD(T)": -0.1}, "spread_across_methods_in_powers_of_ten": 3.3, "in_ωB97M-V": {"set_by": "the products' parting", "ΔH_kJ_per_mol": 212, "log10_of_the_prefactor_of_exp(−ΔH/RT)_per_s": 19.6}}, "400 °C": {"log10_of_the_rate_per_s": {"ωB97M-V": 3.2, "PBE0-D3(BJ)": 4.0, "r²SCAN-D4": 5.2, "ωB97M(2)": 2.5, "CCSD(T)": 2.8}, "spread_across_methods_in_powers_of_ten": 2.8, "in_ωB97M-V": {"set_by": "the products' parting", "ΔH_kJ_per_mol": 210, "log10_of_the_prefactor_of_exp(−ΔH/RT)_per_s": 19.5}}}, "species": [{"species": "SbMe2(NiPr2)", "name": "(diisopropylamido)dimethylantimony", "formula": "C8H20NSb", "spin": "singlet", "starts_relaxed": {"by the learned potential": 32, "by DFT, until clearly higher": 1}, "in_PBE0-D3(BJ)": {"bonds_to_the_centre": [{"ligand": "Me", "count": 2, "distances_Å": {"Sb–C": 2.159}, "bond_order": 0.91, "relaxed_force_constant_N_per_m": 201, "ligand's_intrinsic_charge_e": -0.26}, {"ligand": "NiPr2", "count": 1, "distances_Å": {"Sb–N": 2.028}, "bond_order": 0.86, "relaxed_force_constant_N_per_m": 261, "ligand's_intrinsic_charge_e": -0.34}], "angles_degrees": {"C–Sb–C": [94], "C–Sb–N": [96, 99]}, "centre's_charge_e": {"intrinsic": 0.86, "Bader": 1.28}, "dipole_moment_D": 0.61, "highest_filled_level_eV": -5.74, "orbital_gap_eV": 5.52, "zero_point_energy_kJ_per_mol": 700.5, "entropy_at_298_K_J_per_mol_K": 518, "strongest_harmonic_infrared_bands_[cm⁻¹,km/mol]": [[1232, 116], [3045, 70], [3111, 64], [3119, 73], [3131, 93]], "atoms_Å": "Sb 0.000 0.000 0.000; C 0.120 -1.606 1.438; H -0.593 -2.395 1.196; H -0.110 -1.211 2.429; H 1.128 -2.018 1.448; C -2.139 0.178 0.170; H -2.382 0.606 1.143; H -2.508 0.840 -0.612; H -2.621 -0.796 0.080; C 0.970 0.480 -3.314; C 1.057 -0.902 -2.679; C 2.456 -1.150 -2.121; N -0.002 -1.105 -1.700; C -0.784 -2.325 -1.801; C -1.673 -2.327 -3.042; C 0.049 -3.603 -1.722; H -0.012 0.632 -3.765; H 1.735 0.609 -4.084; H 1.122 1.259 -2.563; H 0.891 -1.633 -3.477; H 2.531 -2.144 -1.678; H 3.217 -1.061 -2.900; H 2.692 -0.415 -1.345; H -1.457 -2.335 -0.938; H -2.311 -1.443 -3.051; H -1.079 -2.324 -3.959; H -2.306 -3.217 -3.065; H -0.596 -4.484 -1.732; H 0.642 -3.622 -0.807; H 0.732 -3.687 -2.571"}}, {"species": "SbMe2", "name": "dimethylantimony", "formula": "C2H6Sb", "spin": "doublet", "⟨S²⟩_in_ωB97M-V": 0.754, "starts_relaxed": {"by the learned potential": 16, "by DFT, until clearly higher": 1}, "in_PBE0-D3(BJ)": {"bonds_to_the_centre": [{"ligand": "Me", "count": 2, "distances_Å": {"Sb–C": 2.16}, "bond_order": 0.97, "relaxed_force_constant_N_per_m": 205, "ligand's_intrinsic_charge_e": -0.23}], "angles_degrees": {"C–Sb–C": [93]}, "centre's_charge_e": {"intrinsic": 0.46, "Bader": 0.7}, "centre's_intrinsic_spin_population": 1.01, "dipole_moment_D": 0.82, "highest_filled_level_eV": -5.53, "orbital_gap_eV": 3.17, "zero_point_energy_kJ_per_mol": 187.7, "entropy_at_298_K_J_per_mol_K": 322, "strongest_harmonic_infrared_bands_[cm⁻¹,km/mol]": [[522, 40], [838, 24], [1455, 16], [3054, 23], [3163, 12]], "atoms_Å": "Sb 0.000 0.000 0.000; C 1.793 -0.312 -1.163; H 2.605 0.291 -0.754; H 2.077 -1.364 -1.120; H 1.621 -0.027 -2.200; C 0.912 -0.697 1.830; H 0.193 -0.646 2.646; H 1.244 -1.728 1.705; H 1.774 -0.073 2.070"}}, {"species": "NiPr2", "name": "diisopropylaminyl radical", "formula": "C6H14N", "smiles": "CC(C)[N]C(C)C", "spin": "doublet", "⟨S²⟩_in_ωB97M-V": 0.754}], "run_times": ["search over shapes, conformers and spins, with the learned potential OrbMol-v2, 3 runs (9 to 30 atoms): 25 to 307 s each on 4 vCPUs (AMD EPYC).", "PBE0-D3(BJ) relaxations and vibrations, in the DFT code (30 atoms): 227 s on 16 vCPUs (AMD EPYC).", "single points in four functionals, with PBE0's charges and bond orders, in the DFT code (30 atoms): 122 s on 16 vCPUs (AMD EPYC).", "PBE0-D3(BJ) relaxations and vibrations, in the DFT code (9 atoms): 82 s on 4 vCPUs (AMD EPYC).", "single points in four functionals, with PBE0's charges and bond orders, in the DFT code (9 atoms): 71 s on 4 vCPUs (AMD EPYC).", "PBE0-D3(BJ) relaxations and vibrations, in the DFT code (21 atoms): 71 s on 8 vCPUs (AMD EPYC).", "single points in four functionals, with PBE0's charges and bond orders, in the DFT code (21 atoms): 65 s on 8 vCPUs (AMD EPYC).", "PBE0 single points without and with spin–orbit coupling, in the DFT code, 2 runs (21 to 30 atoms): 23 to 93 s each on 8 vCPUs (AMD EPYC).", "CCSD(T) in a triple-zeta basis, and MP2 in a quadruple-zeta one, in the DFT code (30 atoms): 42 s on one H200.", "PBE0 single points without and with spin–orbit coupling, in the DFT code (9 atoms): 20 s on 4 vCPUs (AMD EPYC).", "CCSD(T) in a triple-zeta basis, and MP2 in a quadruple-zeta one, in the DFT code (9 atoms): 71 s on 8 vCPUs (Intel Xeon).", "CCSD(T) in a triple-zeta basis, and MP2 in a quadruple-zeta one, in the DFT code, in which at least one calculation stopped for want of memory (21 atoms): 104 s on 16 vCPUs (AMD EPYC).", "CCSD(T) in a triple-zeta basis, and MP2 in a quadruple-zeta one, in the DFT code (21 atoms): 586 s on 32 vCPUs (AMD EPYC).", "PBE0-D3(BJ) single points of the two unrelaxed fragments, in the DFT code (21 atoms): 10 s on 8 vCPUs (AMD EPYC)."]}